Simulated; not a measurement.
{"formula": "GaN", "space_group": "P6_3mc", "property": "a dopant's or impurity's charge states, levels and formation energy", "of": {"defect": "B on Ga's site"}, "series": ["Guests on Ga's site in GaN (P6_3mc)", "B on Ga's site in different crystals"], "results": {"r²SCAN": {"method": {"name": "r²SCAN supercell at one k-point, searched from several starting structures in PBEsol, corrected for its size, and set against HSE06's band edges, with the energies of the states that are stable or nearly so from a larger supercell of 140 atoms", "program": "VASP 6.6.1 for the supercells and the alignment of the band edges, and our DFT code for the host's permittivities, gap in HSE06 and competing phases, with our own scripts for the search, the relaxations and the size correction", "known_error": "As it's run here, against 16 measured levels of s and p elements on a site (12 in Si or Ge), this method was 0.09 eV off on average, or 7% of the gap (34% at worst), where guessing mid-gap is 31% off. That passed our mark. It gave no value for 2 more. The tests of the method as it's run here weren't blind: the calculation, and our rules for which values count, were refined after results on those cases had been seen, though nothing was fitted to them. Localised holes have come out as much as 0.8 eV too deep, which for Zn in Ga₂O₃ was 108% of the measured depth. Formation energies were checked only for 8 interstitial 3d metals in Si, and were 0.43 eV (16%) from measured ones on average, and mostly too low.", "formation_energies": "They are VASP's, all raised by 0.12 eV, which is our DFT code's difference from it on single points at a charge of 0, each with its own elements. That is because VASP's PAW files here are lighter."}, "values": {"host_band_gap_in_HSE06_eV": 3.21, "stable_charges": [1, 0], "transition_levels": [{"charges": "+1/0", "rests_on": "the carrier's orbital in the distorted cell without it, which avoids self-interaction", "above_valence_band_eV": 0.11, "below_conduction_band_eV": 3.1, "kind": "hole localised at the defect"}], "formation_energy_with_fermi_level_at_valence_band_top_eV": {"+1": 1.93, "0": 2.04}, "formation_energy_with_fermi_level_in_mid_gap_eV": 2.04, "growth_for_these_energies": {"favours_the_defect": "most", "chemical_potentials_from_elements_at_0_K_eV": {"B": -1.45, "Ga": 0.0}, "in_equilibrium_with": ["solid BN from the Materials Project"]}, "unpaired_electrons": {"+1": 1, "0": 0}}, "bader_charges": {"method": "Bader's partition of r²SCAN's density in our DFT code, on VASP's structures and spins, in units of e. They are usually much smaller than formal charges.", "by_the_cell's_charge": {"0": {"guest": 2.2, "atom_that_it_replaces": 1.67, "nearest_neighbours": [{"element": "N", "count": 4, "mean_charge": -1.76, "in_the_perfect_crystal": -1.67}]}}}, "second_code": {"method": "Our DFT code repeated the stable states in r²SCAN as single points on VASP's structures and spins, with its own PAW files and its own energies of the elements. It then searched each for a lower electronic state, with the spin free and the atoms held. The structures, the band edges, any change in a larger supercell and any hydrogen-like estimate are taken from the first calculation, so those aren't checked. For a localised carrier only the closed shell at its structure was repeated, since its energy is taken from that.", "levels_above_valence_band": {"(+1/0)": {"VASP_eV": 0.11, "dft_eV": 0.16, "difference_as_percent_of_the_gap": 1.6}}, "formation_energy_from_the_elements_in_mid_gap": {"VASP_eV": 0.47, "dft_eV": 0.6, "difference_as_percent": 26.5}, "search_by_charge": {"0": "It found no state more than 0.05 eV lower."}}}, "HSE06": {"method": {"name": "HSE06 supercell at one k-point, with the atoms relaxed from where r²SCAN left them after a search in PBEsol, and corrected for its size, with r²SCAN's changes of energy in a larger supercell of 140 atoms", "program": "Our DFT code, after the semilocal runs in VASP 6.6.1, with our own scripts for the search, the relaxations and the size correction", "known_error": "As it's run here, against 18 measured levels of s and p elements on a site (13 in Si or Ge), this method was 0.08 eV off on average, or 9% of the gap (36% at worst), and mostly too high, where guessing mid-gap is 32% off. That passed our mark. The tests of the method as it's run here weren't blind: the calculation, and our rules for which values count, were refined after results on those cases had been seen, though nothing was fitted to them. It usually binds a localised hole less deeply than the study in r²SCAN does."}, "values": {"host_band_gap_eV": 3.21, "stable_charges": [1, 0], "transition_levels": [{"charges": "+1/0", "above_valence_band_eV": 0.16, "below_conduction_band_eV": 3.05}], "capture_of_a_carrier": {"charge_before": 1, "captures": "electron", "zero_phonon_line_eV": 3.05, "relaxation_energy_eV": 1.41, "mean_phonon_energy_meV": 44, "huang_rhys_factor": 32.2, "classical_barrier_to_nonradiative_capture_eV": 0.48, "emission_peak_if_radiative_eV": 1.64, "emission_width_at_300_K_eV": 0.71}}, "second_code": {"method": "For a random sample, VASP repeated this study in HSE06 with its own PAW files, from the same structures of r²SCAN's, which it relaxed. It shares the host's gap, the step from the supercell's k-point to the valence-band top, the permittivity and r²SCAN's changes in a larger supercell. It tried only the spins that r²SCAN had, and made no search for a lower state.", "levels_above_valence_band": {"(+1/0)": {"dft_eV": 0.16, "VASP_eV": 0.15, "difference_as_percent_of_the_gap": -0.4}}, "formation_energy_from_the_elements_in_mid_gap": {"dft_eV": 0.58, "VASP_eV": 0.54, "difference_as_percent": -6.2}}}, "DD-RSH-CAM": {"method": {"name": "DD-RSH-CAM supercell at one k-point, with the atoms relaxed from where r²SCAN left them after a search in PBEsol, and corrected for its size, with r²SCAN's changes of energy in a larger supercell of 140 atoms", "program": "Our DFT code, after the semilocal runs in VASP 6.6.1, with our own scripts for the search, the relaxations and the size correction", "known_error": "As it's run here, against 16 measured levels of s and p elements on a site (13 in Si or Ge), this method was 0.10 eV off on average, or 10% of the gap (42% at worst), and mostly too high, where guessing mid-gap is 31% off. That passed our mark. It gave no value for 2 more. The tests of the method as it's run here weren't blind: the calculation, and our rules for which values count, were refined after results on those cases had been seen, though nothing was fitted to them. Localised holes have come out over 1 eV too deep, which for Li in MgO is over 150% of the measured depth."}, "values": {"host_band_gap_eV": 3.63, "stable_charges": [1, 0], "transition_levels": [{"charges": "+1/0", "above_valence_band_eV": 0.75, "below_conduction_band_eV": 2.89}]}, "second_code": {"method": "For a random sample, VASP repeated this study in DD-RSH-CAM with its own PAW files, from the same structures of r²SCAN's, which it relaxed. It shares the host's gap, the step from the supercell's k-point to the valence-band top, the permittivity and r²SCAN's changes in a larger supercell. It tried only the spins that r²SCAN had, and made no search for a lower state.", "levels_above_valence_band": {"(+1/0)": {"dft_eV": 0.75, "VASP_eV": 0.75, "difference_as_percent_of_the_gap": 0.0}}}}}, "formation_energy_from_the_elements_in_mid_gap": {"about": "The guest comes from its element at 0 K, and any atom that it replaces returns to its own, so no compound limits their chemical potentials. The Fermi level is in the middle of HSE06's gap, and each method has its own lowest charge there. The elements have r²SCAN's structures and magnetic orders in each method, but for weak moments and moves worth under 0.05 eV, and any change that r²SCAN found in a larger supercell is added in each. Unless it's noted otherwise, the r²SCAN and rev-vdW-DF2 values are VASP's, shifted by our DFT code's difference from it on single points in r²SCAN. The HSE06 value comes from the same code and supercells as its levels, with no dispersion forces. The rev-vdW-DF2 value comes from single points in VASP on r²SCAN's structures and spins, at each charge within 0.5 eV of the lowest in r²SCAN. HSE06's and rev-vdW-DF2's formation energies haven't been checked against measurements.", "r²SCAN": {"program": "VASP, shifted towards our DFT code", "charge": 0, "energy_eV": 0.6}, "HSE06": {"program": "our DFT code", "charge": 0, "energy_eV": 0.58, "by_charge_with_fermi_level_at_valence_band_top_eV": {"+1": 0.42, "0": 0.58}}, "rev-vdW-DF2": {"program": "VASP, shifted towards our DFT code", "charge": 0, "energy_eV": 0.14}, "agreement": {"on_the_sign": "they agree", "spread_eV": 0.46, "spread_as_percent_of_the_mean_size": 105}}, "explaining_quantities": {"about": "These are for the first supercell, and the charges that came out stable, except those whose energy is only an estimate. Each functional relaxes from the last one's structure, and stops once it's predicted to gain under 8 meV more (16 in r²SCAN, after its first step), so distances may be a few hundredths of an Å off its own minimum, or still the last one's. One k-point can split bonds that should be equal, by as much as 6% for a soft centre in a narrow gap, and so a splitting of that size doesn't show a real distortion. A guest's move off its site may be false too. Orbitals are Kohn–Sham ones at the supercell's one k-point, which misses the band edges, and count from that functional's own valence-band top with no correction for the cell's charge, so they aren't transition levels. The nearest atoms needn't all be bonded.", "host_band_edges_on_r²SCAN's_structure_with_the_mean_potentials_aligned": {"r²SCAN": {"valence_band_top_eV": 0.0, "conduction_band_bottom_eV": 2.33}, "HSE06": {"valence_band_top_eV": -0.56, "conduction_band_bottom_eV": 2.65}}, "host_static_permittivity_in_r²SCAN_principal_values": [9.6, 9.6, 10.6], "r²SCAN": {"moments_and_shares": "within VASP's atomic spheres", "nearest_atoms_of_the_replaced_atom_Å": {"N": [1.95, 1.95, 1.95, 1.95]}, "by_charge": {"+1": {"nearest_atoms_Å": {"N": [1.53, 1.53, 1.54, 2.74]}, "guest_off_its_site_Å": 0.51, "largest_move_of_a_host_atom_Å": 0.32, "percent_of_the_trapped_carrier_on_the_guest": 0}, "0": {"nearest_atoms_Å": {"N": [1.65, 1.66, 1.66, 1.67]}, "guest_off_its_site_Å": 0.01, "largest_move_of_a_host_atom_Å": 0.3, "the_cell's_moment_μB": 0, "highest_filled_orbital": {"eV": -0.13, "percent_on_the_guest": 0}, "lowest_empty_orbital": {"eV": 3.28, "percent_on_the_guest": 1}}}}, "HSE06": {"moments_and_shares": "Hirshfeld's and Voronoi's, in our DFT code", "nearest_atoms_of_the_replaced_atom_Å": {"N": [1.95, 1.95, 1.95, 1.95]}, "by_charge": {"+1": {"nearest_atoms_Å": {"N": [1.52, 1.53, 1.54, 2.77]}, "guest_off_its_site_Å": 0.5, "largest_move_of_a_host_atom_Å": 0.33, "the_cell's_moment_μB": 1, "moment_on_the_guest_μB": 0.01, "highest_filled_orbital": {"eV": -0.27, "percent_on_the_guest": 0}, "lowest_empty_orbital": {"eV": 1.79, "percent_on_the_guest": 2}}, "0": {"nearest_atoms_Å": {"N": [1.66, 1.67, 1.67, 1.67]}, "guest_off_its_site_Å": 0.01, "largest_move_of_a_host_atom_Å": 0.29, "the_cell's_moment_μB": 0, "highest_filled_orbital": {"eV": -0.16, "percent_on_the_guest": 0}, "lowest_empty_orbital": {"eV": 4.18, "percent_on_the_guest": 1}}}}, "DD-RSH-CAM": {"moments_and_shares": "Hirshfeld's and Voronoi's, in our DFT code", "nearest_atoms_of_the_replaced_atom_Å": {"N": [1.95, 1.95, 1.95, 1.95]}, "by_charge": {"+1": {"nearest_atoms_Å": {"N": [1.52, 1.53, 1.53], "Ga": [2.78]}, "guest_off_its_site_Å": 0.5, "largest_move_of_a_host_atom_Å": 0.34, "the_cell's_moment_μB": 1, "moment_on_the_guest_μB": 0.01, "highest_filled_orbital": {"eV": -0.28, "percent_on_the_guest": 0}, "lowest_empty_orbital": {"eV": 2.75, "percent_on_the_guest": 3}}, "0": {"nearest_atoms_Å": {"N": [1.66, 1.67, 1.67, 1.67]}, "guest_off_its_site_Å": 0.01, "largest_move_of_a_host_atom_Å": 0.29, "the_cell's_moment_μB": 0, "highest_filled_orbital": {"eV": -0.17, "percent_on_the_guest": 0}, "lowest_empty_orbital": {"eV": 4.72, "percent_on_the_guest": 1}}}}}, "structure": {"host": {"relaxed_in": "r²SCAN", "relaxed_by": "our DFT code", "cell": {"a": 3.184, "c": 5.184}, "sites": [["Ga", "2b", "1/3", "2/3", 0], ["N", "2b", "1/3", "2/3", 0.3768]], "starting_structure": "a calculated one from the Materials Project"}, "defect_in_r²SCAN": {"supercell_vectors_Å": [[9.552, 0.0, 0.0], [4.776, 8.272, 0.0], [0.0, 0.0, 10.369]], "the_16_nearest_atoms_from_the_guest_by_charge_Å": {"+1": [["N", 0.0, 0.38, 1.48], ["N", 1.33, -0.34, -0.68], ["N", -1.33, -0.34, -0.68], ["N", -0.01, 2.59, -0.9], ["Ga", 1.55, -2.29, -0.15], ["Ga", -1.56, -2.29, -0.15], ["Ga", 1.59, -0.46, 2.39], ["Ga", -1.61, -0.46, 2.39], ["Ga", 1.52, -0.41, -2.71], ["Ga", -1.54, -0.41, -2.71], ["Ga", 3.12, 0.5, -0.15], ["Ga", -3.13, 0.51, -0.15], ["Ga", -0.01, 2.27, 2.3], ["N", 1.58, -2.31, 1.79], ["N", 0.0, -3.22, -0.81], ["N", -1.6, -2.3, 1.79]], "0": [["N", 0.0, 0.0, 1.65], ["N", 0.01, 1.57, -0.56], ["N", -1.36, -0.79, -0.55], ["N", 1.37, -0.78, -0.55], ["Ga", 0.0, 1.8, 2.5], ["Ga", -1.56, -0.91, 2.5], ["Ga", 1.57, -0.91, 2.5], ["Ga", 0.0, 1.78, -2.55], ["Ga", -1.54, -0.9, -2.55], ["Ga", 1.55, -0.89, -2.54], ["Ga", -3.12, 0.01, -0.01], ["Ga", -1.57, 2.7, -0.01], ["Ga", -1.55, -2.72, -0.01], ["Ga", 1.56, -2.72, -0.01], ["Ga", 1.59, 2.7, -0.01], ["Ga", 3.14, 0.02, -0.01]]}}}, "notes": {"on all the methods": ["Charges from +2 to −2 were calculated, in a supercell of 72 atoms whose images lie 9.6 Å apart. There, at one mean-value k-point, away from Γ, VASP relaxed 23 defect structures with PBEsol, and then, with r²SCAN, the best at each charge that the defect held. A relaxation stops, often at its first step in the second functional, once it is predicted to gain under 4 meV more in the first or 8 meV in the second (16 after its first step), and that gain is counted. One that runs out of steps may have up to 50 meV left. The size correction (after Kumagai and Oba) uses a static permittivity of 9.6 to 10.6 by axis. Of the structures in PBEsol, 4 began from random distortions, at a charge of 0. Where PBEsol left other forms near the best there, the lowest few were relaxed in r²SCAN too. That stage found no clearly lower state that is counted.", "An electron that might trap itself beside it wasn't sought.", "Only the nearest neighbours are listed, so longer bonds may be left out.", "Every value leaves out spin–orbit coupling, which in r²SCAN hardly changes the host's gap.", "The host was relaxed with its symmetry kept. On a coarser k-mesh that both codes took, VASP's gap with the supercell's PAW files differs from our DFT code's in HSE06 by −0.009 eV (−0.3%), and in DD-RSH-CAM by −0.003 eV (−0.1%).", "DD-RSH-CAM's share of exact exchange comes from the electronic permittivity in r²SCAN, and wasn't made self-consistent. Fitted to the screening in the random-phase approximation on r²SCAN's bands, its inverse range is 1.44 Å⁻¹.", "The search can still miss a lower structure. In 91 settled defects of a random sample, twelve further random starting structures at each charge that they held lowered the least energy at some Fermi level by over 0.1 eV in 11, in r²SCAN's first supercell. The median of those falls was 0.4 eV (17% of the gap), and the largest 1.9 eV. Counting unstable charges too, 27 of 424 states fell by over 0.1 eV. This record's values include no such further random structures.", "To scale any error here, 0.1 eV is 3.1% of this crystal's gap in HSE06. The tests and other runs of ours that the methods' notes cite mostly used earlier builds of the programs."], "on r²SCAN": ["Aligned by the mean electrostatic potential, HSE06's valence-band top lies 0.56 eV below r²SCAN's, and its conduction-band bottom 0.32 eV above r²SCAN's, whose gap is 2.33 eV with the supercell's settings. Unless it is said below, a deep level stays put while those edges move, so its depth changes by that edge's shift.", "With r²SCAN, VASP also relaxed the states that are stable or nearly so in a larger supercell, of 140 atoms whose images lie 12.2 Å apart, and corrected them likewise. That changed their energies by +0.09 eV at +1 with the hole trapped, −0.06 eV at +1 with the hole trapped in another way and −0.15 eV at 0. The results include those changes, while the structures are the first cell's. Any other charge takes the change of the nearest one that was repeated without a trapped carrier. Counting from the valence-band top, the first cell alone gave (+1/0) at 0.35 eV. A still larger cell might move (+1/0) and the formation energy by up to as much again, either way.", "At the level (+1/0) the hole is localised on a single N (one with 1 B and 3 Ga neighbours). Its energy is taken from the orbital that it empties, in the distorted cell with that orbital filled, since r²SCAN would spread it out, and moves with the valence-band top from r²SCAN to HSE06.", "At a charge of 0, it has 4 N at 1.66 Å, where Ga had 4 N at 1.95 Å. At a charge of +1 the defect has the localised hole. 61% of its orbital is on one N. The N's bond to B, of 1.66 Å, lengthens by 1.08 Å, and its 3 bonds to Ga, of 2.01 Å, shorten by between 0.07 and 0.10 Å. The N moves 0.62 Å relative to those neighbours. A bond breaks between one B and one N, which part from 1.66 to 2.74 Å.", "These further numbers aren't settled. The distortion that traps the hole costs 1.10 eV, so that its light would peak at 2.00 eV.", "With the Fermi level at the valence-band top, the formation energy is 3.02 eV at a charge of +2. By these runs that charge is never stable, and in a larger cell the defect may not keep it.", "N₂ is taken as no richer than at 1000 K and 1 bar, and all else is at 0 K.", "The level (+1/0) lies so near the valence-band top that the charge +1 may not be stable. HSE06 often makes so wide a gap too narrow, by a few tenths of an eV or, in the widest, by over 2 eV, so levels may lie further from one edge or both than is given, and one just inside the true gap may be missed. The edges' error also passes into the formation energies of charged states, and of those with a shallow or localised carrier.", "The chemical potentials rest on energies at 0 K in r²SCAN, by our DFT code, of the elements, the host and any competing phases, each relaxed within its symmetry and searched for lower magnetic states in small cells. Those phases were picked from lists of known and predicted crystals by earlier calculations and learned potentials' estimates, so one may have been missed. Unmeasured cells that seem to be only the host with a little of the guest weren't counted.", "The formation energy depends only on the difference between the two chemical potentials, and other pairs may give the same."], "on HSE06": ["Our DFT code then relaxed the perfect cell and four of the defect's structures in HSE06, on the same lattice. The perfect cell's atoms hardly moved. The valence-band top and the gap of 3.21 eV are HSE06's by our DFT code for the crystal's own cell, whose atoms were relaxed likewise, but on a k-mesh and with its symmetry kept. That hardly changed the gap.", "At each structure's end our DFT code searched for a lower electronic state, with the net spin free. The atoms were held in that search, so it can miss a state that is lower only once they have moved. For the states that count it found none more than 0.03 eV lower.", "With r²SCAN, VASP also relaxed the states that are stable or nearly so in a larger supercell, of 140 atoms whose images lie 12.2 Å apart, and corrected them likewise. That changed their energies by −0.06 eV at +1 and −0.15 eV at 0. HSE06 wasn't run in that cell, and its energies at those charges are given the same changes. A still larger cell might move a level by up to as much again, either way. Any other charge takes the change of the nearest one that was repeated without a trapped carrier. Where its own hole is spread and not trapped, that state takes the change of the one without it.", "As the Fermi level rises through the gap, the defect's charge goes from +1 to 0. (+1/0) lies 0.16 eV above the valence-band top and 3.05 eV below the conduction-band bottom. No negative state was found to be stable in the gap.", "Counting from the valence-band top, the study from r²SCAN's energies, in the same gap, has (+1/0) at 0.11 eV. That study's energy at a charge of +1 isn't plain r²SCAN's, whose self-interaction tends to spread a carrier. The trapped hole's energy is taken from its orbital, as calculated in the same structure without that carrier.", "At a charge of 0, it has 4 N at 1.67 Å, where Ga had 4 N at 1.95 Å. At a charge of +1, with one unpaired electron and 73% of the atoms' spin on one N, it has 3 N at 1.53 Å, where Ga had 4 N at 1.95 Å (of which 1 N is now 2.77 Å away), and lies 0.5 Å off the site.", "The defect's own relaxation in HSE06 gained 0.01 eV at +2, 0.02 eV at +1 and 0.01 eV at 0.", "At a charge of +1 the defect can capture an electron from the conduction-band bottom, which frees 3.05 eV. That relaxation includes its change of +0.17 eV from the first supercell to the larger one in r²SCAN. Of the first supercell's 1.24 eV, 0.17 eV is the correction for the cell's size, mostly for the ions' polarisation beyond it. The motion and its forces are only those within the cell. By the forces that set off that motion, the phonons' mean energy is 44 meV, and so the Huang–Rhys factor is 32. That makes the band 0.59 eV wide at half its height in the cold, and 0.71 eV at 300 K. The two states' parabolas cross 0.48 eV up, which is the classical barrier to capture without light. Any error in HSE06's gap passes into these energies. Stiff modes rule the phonons' mean energy, so the Huang–Rhys factor is a lower bound. This hybrid's light, as it's calculated here, wasn't checked against measurement.", "HSE06 often makes so wide a gap too narrow, by a few tenths of an eV or, in the widest, by over 2 eV, so levels may lie further from one edge or both than is given, and one just inside the true gap may be missed.", "The search can miss holes that are trapped on separate anions, and the hybrid was given a further start for them only where its notes say so, on one choice of atoms. So a state with several holes may lie lower than any here, by some tenths of an eV or more, which would move or add levels on the valence band's side."], "on DD-RSH-CAM": ["Our DFT code then relaxed the perfect cell and four of the defect's structures in DD-RSH-CAM, on the same lattice. The perfect cell's atoms hardly moved. The valence-band top and the gap of 3.63 eV are DD-RSH-CAM's by our DFT code for the crystal's own cell, whose atoms were relaxed likewise, but on a k-mesh and with its symmetry kept. That hardly changed the gap. DD-RSH-CAM's share of exact exchange falls from 100% at short range to 18% at long range, which is the inverse of the crystal's electronic permittivity, and is half way between at 0.3 Å.", "At each structure's end our DFT code searched for a lower electronic state, with the net spin free. The atoms were held in that search, so it can miss a state that is lower only once they have moved. For the states that count it found none more than 0.03 eV lower.", "With r²SCAN, VASP also relaxed the states that are stable or nearly so in a larger supercell, of 140 atoms whose images lie 12.2 Å apart, and corrected them likewise. That changed their energies by −0.06 eV at +1 and −0.15 eV at 0. DD-RSH-CAM wasn't run in that cell, and its energies at those charges are given the same changes. A still larger cell might move a level by up to as much again, either way. Any other charge takes the change of the nearest one that was repeated without a trapped carrier. Where its own hole is spread and not trapped, that state takes the change of the one without it.", "No negative state was found to be stable in the gap.", "Counting from the valence-band top, the study from r²SCAN's energies, in HSE06's gap of 3.2 eV, has (+1/0) at 0.11 eV. That puts (+1/0) 3.10 eV below HSE06's conduction-band bottom. That study's energy at a charge of +1 isn't plain r²SCAN's, whose self-interaction tends to spread a carrier. The trapped hole's energy is taken from its orbital, as calculated in the same structure without that carrier.", "At a charge of 0, it has 4 N at 1.67 Å, where Ga had 4 N at 1.95 Å. At a charge of +1, with one unpaired electron and 75% of the atoms' spin on one N, it has 3 N at 1.53 Å, where Ga had 4 N at 1.95 Å (of which 1 N is now 2.79 Å away), and lies 0.5 Å off the site.", "At a charge of +2 it can rearrange, but the best such structure that was found misses being stable by 0.77 eV where it comes nearest: it has 4 N at 1.58 to 1.61 Å, where Ga had 4 N at 1.95 Å, and 2 N atoms have moved 0.8 Å towards the defect's site, and two N have formed a bond of 1.59 Å.", "The defect's own relaxation in DD-RSH-CAM gained 0.01 eV at +2, 0.03 eV at +1 and 0.01 eV at 0.", "That relaxation includes its change of +0.17 eV from the first supercell to the larger one in r²SCAN. Of the first supercell's 1.24 eV, 0.17 eV is the correction for the cell's size, mostly for the ions' polarisation beyond it. The motion and its forces are only those within the cell. By the forces that set off that motion, the phonons' mean energy is 46 meV, and so the Huang–Rhys factor is 31. That makes the band 0.60 eV wide at half its height in the cold, and 0.71 eV at 300 K. The two states' parabolas cross 0.39 eV up, which is the classical barrier to capture without light. Any error in DD-RSH-CAM's gap passes into these energies. Stiff modes rule the phonons' mean energy, so the Huang–Rhys factor is a lower bound. This hybrid's light, as it's calculated here, wasn't checked against measurement.", "The search can miss holes that are trapped on separate anions, and the hybrid was given a further start for them only where its notes say so, on one choice of atoms. So a state with several holes may lie lower than any here, by some tenths of an eV or more, which would move or add levels on the valence band's side."]}, "run_times": ["HSE06 single point, with a search for lower states, in our DFT code, 2 runs (72 atoms): 109 to 217 s each on 8 vCPUs (AMD EPYC).", "HSE06 relaxation, with a search for lower states, in our DFT code, 3 runs (72 atoms): 87 to 904 s each on 8 vCPUs (AMD EPYC, Intel Xeon).", "HSE06 band edges of the host in our DFT code (4 atoms): 6 s on 16 vCPUs (AMD EPYC).", "HSE06 relaxation of the host's own cell in our DFT code (4 atoms): 14 s on 8 vCPUs (Intel Xeon).", "HSE06 band edges of the host in our DFT code (4 atoms): 13 s on 8 vCPUs (AMD EPYC).", "HSE06 relaxation, with a search for lower states, in our DFT code, 2 runs (72 atoms): 18 to 19 s each on one H200.", "DD-RSH-CAM single point, with a search for lower states, in our DFT code, 2 runs (72 atoms): 207 to 358 s each on 8 vCPUs (AMD EPYC).", "DD-RSH-CAM relaxation, with a search for lower states, in our DFT code, 3 runs (72 atoms): 154 to 1,217 s each on 8 vCPUs (AMD EPYC, Intel Xeon).", "DD-RSH-CAM band edges of the host in our DFT code (4 atoms): 7 s on 16 vCPUs (AMD EPYC).", "DD-RSH-CAM relaxation of the host's own cell in our DFT code (4 atoms): 15 s on 8 vCPUs (AMD EPYC).", "DD-RSH-CAM band edges of the host in our DFT code (4 atoms): 21 s on 8 vCPUs (Intel Xeon).", "DD-RSH-CAM relaxation, with a search for lower states, in our DFT code, 2 runs (72 atoms): 27 to 33 s each on one H200.", "HSE06 single point of a reference in our DFT code, 2 runs (4 to 12 atoms): 19 to 38 s each on 8 vCPUs (AMD EPYC).", "r²SCAN single point, with a search for lower states, in our DFT code, 3 runs (72 atoms): 43 to 48 s each on 8 vCPUs (AMD EPYC).", "r²SCAN single point of a reference in our DFT code, 2 runs (4 to 12 atoms): 3 to 4 s each on 8 vCPUs (AMD EPYC)."]}